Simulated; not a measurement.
{"property": "binding of a point defect to a dislocation", "host": "InP", "host_structure": "zinc-blende", "dislocation": "Lomer edge dislocation", "burgers_vector": "1/2⟨110⟩, 4.18 Å long", "line": "⟨110⟩", "glide_plane": "{001}", "core": "In core", "form": "5/7 ring (rings as seen along the line)", "defect": "Al in place of In", "series": ["Substitutes for In, and its vacancy, at the Lomer edge dislocation (In core) in InP, by defect", "Al in place of In at the dislocations of InP, by dislocation"], "definition": "The defect's energy in the perfect crystal less that at its best place found at the core, each over the same cell without it, so that a positive value means attraction. The defect is defined by the atoms added and removed, and may take any shape. The main value has the Fermi level at the middle of each method's own gap, and on each side the charge that HSE06 makes stable there, among those found. The cores' own bands keep their filling.", "cell": "A periodic cell of 560 atoms, 16.7 Å long along the line, has two straight dislocations of opposite sign. Each lies 21 Å from the nearest other, and the cell was strained to cancel its mean stress, except along the line. The two cores are chemically unlike, and can carry opposite charges, which shifts each one's electrostatic potential. One dislocation takes the defect.", "method": "Plane-wave PAW DFT in our DFT code, at 0 K, with no vibrations or spin–orbit coupling. Every run has a cutoff of 330 eV (the middle of its fade, and below the program's default for many elements) and Gaussian smearing of 0.01 eV. r²SCAN relaxed the structures, at its own lattice. The values in HSE06 and a dielectric-dependent r²SCAN hybrid (10.3% exact exchange, which is 1/ε∞ in r²SCAN) are single points on those. Each supercell's energy follows our DFT code's search for lower electronic states, magnetic ones included. The reference is a perfect supercell of 576 atoms with the same length along the line. Forces are under 0.02 eV/Å, at the k-point (¼, ¼, ¼). Charged cells have Kumagai and Oba's correction, with r²SCAN's static permittivity (a mean of 12.7), and the two cells are aligned by the potential at the atoms farthest from the cores. A charge counts only where our own test finds its carriers bound to the defect, and not spread through the cell or along a core. A carrier that only a hybrid's own relaxation would trap is missed.", "search": "At the core the learned potential PET-MAD made 54 relaxations, from unlike sites and from random leaps. At each charge of the main search another learned potential relaxed 32 starts. DFT relaxed 21 structures: the lowest of those and some sites picked for their strain or bonding, and at other charges its own lowest and some with a bond opened. The perfect crystal was searched likewise, with 3 in DFT.", "known_errors": "This kind of calculation missed its small check against measurements. In Si, r²SCAN binds neutral O 44% and neutral B 90% more strongly than measured, and neutral Au 53% more weakly, though measurements average over sites. A weaker check of sites, mostly against images of nitride alloys, passed with 9 of 10: in eight cases in GaN, AlN and diamond (four from one experiment) r²SCAN puts the solute on the observed side of the core, as its size alone would, and in GaN it picks the dislocation that gathers more Al, but not the one that gathers more Mg. Binding energies in other hosts, and the charge levels, are unchecked. In 15 repeats, a cell with 1.8 times the atoms changed r²SCAN's binding by 0.025 eV (3%) on average, and by up to 0.08 eV (20%) for a charged dopant in GaAs. In 5, a longer line changed it by 0.016 eV (1%) on average. In 29 random cases, two searches from different seeds, one twice as wide and neither with exchanges of atoms, gave main values within 0.05 eV in 25. For a vacancy and an interstitial in SiC they differed by 0.6 and 0.7 eV (19 and 66%). In 6 cases the energy at some charge differed by over 0.1 eV, so the other charges and the levels are less sure. On 67 bindings in 14 semiconductors, r²SCAN in VASP differed by 0.024 eV (2%) on average, and at most by 0.18 eV (43%), for Cu in InP. That leaves out five in which VASP ended in another spin state, and those in which it gave no value. In 58 tests of r²SCAN, PBEsol and RPBE on small cells, these settings gave forces within 0.5% of those at 600 eV with the default cores.", "doubts": ["Some of these results are doubtful; see the notes after them."], "charge": {"at_the_core": 0, "in_the_perfect_crystal": 0}, "binding_energy_eV": {"r²SCAN": 0.41, "HSE06": 0.43, "dielectric-dependent r²SCAN hybrid": 0.42}, "by_charge": {"+3": {"r²SCAN at the core": "4 P at 2.33–2.35 Å, 1.0 μB, but not stable while the clean core is neutral, so the core itself may hold these carriers", "r²SCAN in the perfect crystal": "not calculated"}, "+2": {"r²SCAN at the core": "4 P at 2.33–2.35 Å, 0.0 μB, but not stable while the clean core is neutral, so the core itself may hold these carriers", "r²SCAN in the perfect crystal": "leaves holes in a band"}, "+1": {"r²SCAN at the core": "4 P at 2.32–2.36 Å, 1.0 μB, but not stable while the clean core is neutral, so the core itself may hold these carriers", "r²SCAN in the perfect crystal": "not calculated"}, "0": {"r²SCAN at the core": "4 P at 2.32–2.37 Å, 0.0 μB", "r²SCAN in the perfect crystal": "4 P at 2.40 Å, 0.0 μB", "binding_eV": {"r²SCAN": 0.41, "HSE06": 0.43}}, "−2": {"r²SCAN at the core": "leaves electrons in a band", "r²SCAN in the perfect crystal": "leaves electrons in a band"}}, "charge_levels": {"about": "Transitions between the charges that count, in eV above the perfect crystal's valence edge, so with no shallow, hydrogen-like ones. HSE06 has only the charges that r²SCAN makes stable, or nearly so, in or near its gap, at the core or in the crystal. The core's are given only within the window in which the clean core stays neutral, as judged by the clean array's bands and by opening a bond to trap two carriers.", "r²SCAN": {"crystal's_gap": 1.03, "in_the_perfect_crystal": "none found", "window": [0.37, 0.61], "at_the_core": "none found", "binding_eV_with_the_Fermi_level_at_the_window's_ends": [0.43, 0.41]}, "HSE06": {"crystal's_gap": 1.36, "in_the_perfect_crystal": "none found", "window": [0.59, 0.91], "at_the_core": "none found", "binding_eV_with_the_Fermi_level_at_the_window's_ends": [0.47, 0.43]}}, "by_place": {"about": "r²SCAN's binding at each unlike place that it relaxed, with the charge 0 there and in the perfect crystal. ", "columns": ["x from the core's middle (Å)", "y", "the clean site's volume (% over the crystal's)", "nearest atoms", "binding (eV)"], "rows": [[0.0, -4.9, -9.2, "4 P at 2.32–2.37 Å", 0.41], [10.4, 7.4, -0.2, "4 P at 2.37–2.42 Å", 0.01, "between the dislocations"], [-1.5, -2.1, 5.7, "3 P + 1 In at 2.35–2.67 Å", -0.06], [5.4, -1.6, 0.0, "4 P at 2.35–2.51 Å", -0.09], [-9.5, -1.6, 0.7, "4 P at 2.35–2.52 Å", -0.1], [0.0, 4.0, 9.9, "4 P at 2.47–2.51 Å", -0.45]]}, "structures_in_r²SCAN": {"about": "Of the main states. Atoms are given in Å from the guest, with z along the line, and at the core y normal to {001}. The crystal's nearest neighbours are 2.56 Å apart. A Löwdin charge depends on its basis, and suits only a comparison of the two places.", "clean_core": {"period_ang": 4.18, "in_8.35_ang_of_line": {"rings_of_3_4_5_or_7_atoms": {"5": 4, "7": 4}, "atoms_without_their_four_usual_neighbours": {"In bonded to 1 In and 3 P": 4}}, "shortest_and_longest_bonds_ang": {"In–P": [2.47, 2.79], "In–In": [2.74, 2.74]}, "least_and_greatest_bond_angle_deg": [99, 133]}, "at_the_core": {"ang_from_the_core's_middle": 4.9, "side": "the extra half-plane's (compressed)", "clean_site's_Voronoi_volume_percent_over_the_crystal's": -9.2, "clean_site's_neighbours": {"P": 4}, "nearest_atoms": "4 P at 2.32–2.37 Å", "ang_off_its_site": 0.02, "host_atoms_that_moved_over_0.3_bonds": 0, "Lowdin_charge_e": 0.41, "moment_added_to_the_cell_muB": 0.0, "atoms": ["Al 0.00 0.00 0.00", "P 1.84 1.42 0.00", "P -1.84 1.42 0.00", "P 0.00 -1.33 1.96", "P 0.00 -1.33 -1.96", "In 1.37 2.86 2.07", "In -1.37 2.86 2.07", "In 1.37 2.86 -2.07", "In -1.37 2.86 -2.07", "In -3.92 0.09 0.00", "In 3.93 0.09 0.00", "In 2.04 -2.76 -2.06", "In 2.05 -2.77 2.06", "In -2.04 -2.77 -2.06", "In -2.04 -2.77 2.06", "In 0.00 -0.02 4.13", "In 0.00 -0.02 -4.13"]}, "in_the_perfect_crystal": {"nearest_atoms": "4 P at 2.40 Å", "ang_off_its_site": 0.0, "host_atoms_that_moved_over_0.3_bonds": 0, "Lowdin_charge_e": 0.41, "moment_added_to_the_cell_muB": 0.0, "relaxation_volume_from_the_cell's_pressure_ang3": -12.1, "atoms": ["Al 0.00 0.00 0.00", "P 0.00 2.40 0.00", "P -2.27 -0.80 0.00", "P 1.13 -0.80 1.97", "P 1.13 -0.80 -1.97", "In 3.58 0.00 2.06", "In -1.19 3.37 2.07", "In 1.19 -3.37 2.06", "In 3.57 0.00 -2.07", "In -3.58 0.00 2.07", "In -1.19 3.37 -2.07", "In 1.19 -3.37 -2.07", "In 2.38 3.37 0.00", "In -3.57 0.00 -2.07", "In -2.38 -3.37 0.00", "In 0.00 0.00 4.14", "In 0.00 0.00 -4.14"]}}, "notes_on_the_results": {"doubts": ["So whatever happens over about 5 Å from a core may owe more to the cell than to a lone dislocation."]}, "run_times": ["r²SCAN relaxation of the host alone in the dipole's cell, with a search for lower electronic states, in our DFT code (560 atoms): 52 s on one H200.", "a search of a defect's sites and shapes, with the learned potential PET-MAD, 2 runs (560 to 576 atoms): 201 to 209 s each on 16 vCPUs (AMD EPYC, Intel Xeon).", "r²SCAN relaxation of the defect in the dipole's cell, with a search for lower electronic states, in our DFT code, 21 runs (560 atoms): 49 to 375 s each on one H100.", "relaxations with a learned potential, and not DFT, 8 runs (560 to 576 atoms): 2 to 8 s each on one shared H100.", "HSE06 single point of the defect in the dipole's cell, with a search for lower electronic states, in our DFT code, 4 runs (560 atoms): 110 to 119 s each on one H100.", "HSE06 single point of the host alone in the dipole's cell, with a search for lower electronic states, in our DFT code (560 atoms): 99 s on one H200.", "r²SCAN relaxation of carriers that the clean core traps, in the dipole's cell, with a search for lower electronic states, in our DFT code (560 atoms): 52 s on one H200.", "HSE06 single point of carriers that the clean core traps, in the dipole's cell, with a search for lower electronic states, in our DFT code (560 atoms): 107 s on one H100.", "r²SCAN relaxation of carriers that the clean core traps, in the dipole's cell, with a search for lower electronic states, in our DFT code (560 atoms): 63 s on one H100.", "dielectric-dependent r²SCAN hybrid single point of the defect in the dipole's cell, with a search for lower electronic states, in our DFT code (560 atoms): 149 s on one H100.", "dielectric-dependent r²SCAN hybrid single point of the host alone in the dipole's cell, with a search for lower electronic states, in our DFT code (560 atoms): 132 s on one H200.", "r²SCAN relaxation of the host alone in the perfect supercell, with a search for lower electronic states, in our DFT code (576 atoms): 46 s on one H100.", "r²SCAN relaxation of the defect in the perfect supercell, with a search for lower electronic states, in our DFT code, 3 runs (576 atoms): 49 to 65 s each on one H100.", "HSE06 single point of the defect in the perfect supercell, with a search for lower electronic states, in our DFT code (576 atoms): 124 s on one H100.", "HSE06 single point of the host alone in the perfect supercell, with a search for lower electronic states, in our DFT code (576 atoms): 111 s on one H200.", "dielectric-dependent r²SCAN hybrid single point of the defect in the perfect supercell, with a search for lower electronic states, in our DFT code (576 atoms): 165 s on one H100.", "dielectric-dependent r²SCAN hybrid single point of the host alone in the perfect supercell, with a search for lower electronic states, in our DFT code (576 atoms): 148 s on one H200."]}